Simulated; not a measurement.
{"formula": "Y6AlSe3S2", "space_group": "C2/m", "property": "plasma frequency and Fermi velocity", "method": {"name": "r²SCAN", "program": "The DFT code and BoltzTraP2 26.3.1", "known_error": "In our tests on 28 metals, its plasma frequencies missed the measured ones by 13% in the median and were mostly too high, most of all in the magnets Fe and FeSn, at 1.7 and 2.6 times the measured."}, "notes": ["BoltzTraP2 interpolated the bands from 13300 irreducible k-points. The sums over the Fermi surface are at 300 K, without spin–orbit coupling. The plasma frequency is Drude's, unscreened. All electrons are taken to have one mean free path λ, which isn't calculated. Correlations that make electrons heavier are left out."], "structure": {"cell": {"a": 17.838, "b": 3.969, "c": 8.264, "beta": 104.25}, "sites": [["Y", "4i", 0.1642, 0, 0.0934], ["Y", "4i", 0.1707, 0, 0.5713], ["Y", "4i", 0.4966, 0, 0.7488], ["Al", "2a", 0, 0, 0], ["Se", "2c", 0, 0, 0.5], ["Se", "4i", 0.3315, 0, 0.1711], ["S", "4i", 0.3306, 0, 0.663]], "relaxed_in": "r²SCAN", "starting_structure": "a calculated one from the Alexandria database"}, "values": {"plasma_frequency_eV": 3.53, "rms_fermi_velocity_1e5_m_per_s": 5.37, "resistivity_times_mean_free_path_1e-16_ohm_m2": 22.6, "lowest_plasma_frequency_eV": 2.77, "highest_plasma_frequency_eV": 3.94, "resistivity_times_mean_free_path_along_best_axis_1e-16_ohm_m2": 18.4, "resistivity_times_mean_free_path_along_worst_axis_1e-16_ohm_m2": 34.3}, "ground_state": {"method": "r²SCAN", "program": "dft", "energy_above_hull_meV_per_atom": 46, "magnetic_order": "none"}, "notes_on_the_results": {"notes": ["The plasma frequency is 3.94 eV along b, 3.75 at 11° from [101] and 2.77 at 24° from c, with a root mean square of 3.53. On their own k-mesh, these sums have 0.39 states per eV and atom at the Fermi level.", "The resistivity times λ is 18.4 × 10⁻¹⁶ Ω m² along b, 20.3 at 13° from [101] and 34.3 at 26° from c, with a harmonic mean of 22.6."]}, "run_times": {"this_property": ["r²SCAN single point with band energies, 19 runs (12 atoms, 160 k-points): from 13 s (bands at 86 k-points) to 65 s (bands at 1,900 k-points) on 16 vCPUs (AMD EPYC), summing to 13 min.", "BoltzTraP2, band interpolation and Boltzmann transport, 4 runs (12 atoms, 5 bands): from 4 s (86 irreducible k-points) to 12 s (1,453 irreducible k-points) on 4 vCPUs (AMD EPYC), summing to 27 s.", "BoltzTraP2, band interpolation and Boltzmann transport, 2 runs (12 atoms, 5 bands): 68 s (4,521 irreducible k-points) and 8.7 min (13,300 irreducible k-points) on 32 vCPUs.", "Together these used 8.6 vCPU-hours."]}}